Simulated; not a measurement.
{"formula": "K2CdBrCl3", "space_group": "Immm", "property": "effective masses", "method": {"name": "r²SCAN+rVV10 without spin–orbit coupling or phonons, as the bare bands' conductivity masses, averaged over each edge's carriers at 300 K", "program": "The DFT code and BoltzTraP2 26.3.1", "known_error": "In our tests against HSE06 with spin–orbit coupling, r²SCAN's mean masses were 8% off for the electrons of 12 semiconductors and 13% off for the holes of nine, which were mostly too light."}, "notes": ["A carrier's mass is the harmonic mean over directions.", "The distance to the next band is the least at one k-point, among the states within 0.1 eV of the edge.", "Values are capped at 50 mₑ. A heavier mass is only rough, and the interpolation's noise can make it far too light.", "Coordinates of k are in the reciprocal axes of the conventional cell.", "The remaining notes are on the crystal's structure and ground state.", "The gap of a halide in r²SCAN+rVV10 is typically 25 to 35% too narrow, by our tests."], "values": {"electron_mass_mₑ": 0.51, "electron_masses_by_direction_mₑ": {"along b": 0.38, "along a": 0.42, "along c": 1.2}, "electron_density_of_states_mass_mₑ": 0.54, "effective_density_of_conduction_states_at_300_K_per_cm3": 1e+19, "conduction_bottom_at": "Γ", "distance_to_the_next_conduction_band_eV": 1.85, "hole_mass_mₑ": 0.88, "hole_masses_by_direction_mₑ": {"along b": 0.43, "along a": 0.95, "along c": "over 50"}, "hole_density_of_states_mass_mₑ": 2.1, "effective_density_of_valence_states_at_300_K_per_cm3": 7.9e+19, "valence_top_at": "zone-boundary point k = (0.5, 0.5, 0)", "distance_to_the_next_valence_band_eV": 0.15}, "structure": {"cell": {"a": 5.19, "b": 5.398, "c": 15.529}, "sites": [["K", "4i", 0, 0, 0.3605], ["Cd", "2a", 0, 0, 0], ["Br", "2d", 0.5, 0, 0.5], ["Cl", "2b", 0, 0.5, 0.5], ["Cl", "4i", 0, 0, 0.1663]], "relaxed_in": "r²SCAN+rVV10", "starting_structure": "a calculated one from the Alexandria database"}, "ground_state": {"method": "r²SCAN+rVV10", "program": "dft", "energy_above_hull_meV_per_atom": 72, "magnetic_order": "none"}, "notes_on_the_results": {"notes": ["Holes, whose edge lies at the zone-boundary point k = (0.5, 0.5, 0): 0.43 mₑ along b, 0.95 along a and over 240 along c, with a harmonic mean of 0.88. Their density-of-states mass, with all bands and valleys, is 2.15 mₑ. At the edge's own wavevector, the next band lies 0.23 eV lower. Among the states within 0.1 eV of the edge, that vertical distance falls to about 0.15 eV."]}, "run_times": {"this_property": ["r²SCAN+rVV10 single point with band energies, 2 runs (7 atoms, 72 k-points): 9 s (bands at 1 k-point) and 17 s (bands at 48 k-points) on 4 vCPUs (Intel Xeon).", "r²SCAN+rVV10 single point with band energies, 5 runs (7 atoms, 72 k-points): from 7 s (bands at 260 k-points) to 11 s (bands at 320 k-points) on 16 vCPUs (Intel Xeon), summing to 44 s.", "BoltzTraP2, band interpolation and Boltzmann transport (7 atoms, 6 bands, 725 irreducible k-points): 20 s on 4 vCPUs (AMD EPYC).", "Together these used 15 vCPU-minutes."]}}